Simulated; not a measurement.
{"formula": "Ba5CaAu3", "space_group": "P2/m", "property": "electric field gradients and quadrupole couplings", "method": {"name": "r²SCAN", "program": "dft", "known_error": "These runs use's own PAW data, which differ from the ground state's."}, "notes": ["The gradients are for atoms at rest. Vzz is the tensor's principal value of largest size. A coupling is the size of eQVzz/h, for the isotope's tabulated quadrupole moment Q (Stone, IAEA, INDC(NDS)-0833, 2021). A site's number counts its element's sites in the structure's order.", "Spin–orbit coupling is left out, which can move the gradients at and beside Au. In our tests it moved some heavy elements' by next to nothing, and Bi's in Bi₂Se₃ by over half."], "caution": "Some of these results are doubtful; see the notes after them.", "values": {"sites": {"Ba1": {"Vzz_1e21_V_per_m2": 6.37, "asymmetry": 0.93, "isotope": "137Ba", "quadrupole_coupling_size_MHz": 36.4, "highest_NQR_line_MHz": 20.6}, "Ba2": {"Vzz_1e21_V_per_m2": -5.82, "asymmetry": 0.87, "isotope": "137Ba", "quadrupole_coupling_size_MHz": 33.2, "highest_NQR_line_MHz": 18.6}, "Ba3": {"Vzz_1e21_V_per_m2": 6.47, "asymmetry": 0.87, "isotope": "137Ba", "quadrupole_coupling_size_MHz": 36.9, "highest_NQR_line_MHz": 20.6}, "Ba4": {"Vzz_1e21_V_per_m2": 8.12, "asymmetry": 0.84, "isotope": "137Ba", "quadrupole_coupling_size_MHz": 46.3, "highest_NQR_line_MHz": 25.7}, "Ba5": {"Vzz_1e21_V_per_m2": -6.19, "asymmetry": 0.92, "isotope": "137Ba", "quadrupole_coupling_size_MHz": 35.3, "highest_NQR_line_MHz": 20.0}, "Ca": {"Vzz_1e21_V_per_m2": 2.85, "asymmetry": 0.55, "isotope": "43Ca", "quadrupole_coupling_size_MHz": 2.81, "highest_NQR_line_MHz": 0.583}, "Au1": {"Vzz_1e21_V_per_m2": -9.25, "asymmetry": 0.05, "Vzz_axis": "towards a neighbouring Ba", "isotope": "197Au", "quadrupole_coupling_size_MHz": 122, "highest_NQR_line_MHz": 61.2}, "Au2": {"Vzz_1e21_V_per_m2": -2.35, "asymmetry": 0.81, "Vzz_axis": "at 82° to its shortest bond (to Ba)", "isotope": "197Au", "quadrupole_coupling_size_MHz": 31.1, "highest_NQR_line_MHz": 17.2}, "Au3": {"Vzz_1e21_V_per_m2": 6.38, "asymmetry": 0.24, "Vzz_axis": "towards a neighbouring Ba", "isotope": "197Au", "quadrupole_coupling_size_MHz": 84.4, "highest_NQR_line_MHz": 42.6}, "Au4": {"Vzz_1e21_V_per_m2": -10.7, "asymmetry": 0.26, "Vzz_axis": "along its bonds to Ba and Ca", "isotope": "197Au", "quadrupole_coupling_size_MHz": 141, "highest_NQR_line_MHz": 71.3}}}, "structure": {"cell": {"a": 7.64, "b": 4.759, "c": 23.055, "beta": 92.14}, "sites": [["Ba", "2m", 0.2565, 0, 0.8852], ["Ba", "2m", 0.2996, 0, 0.2375], ["Ba", "2m", 0.3157, 0, 0.5741], ["Ba", "2n", 0.175, 0.5, 0.4027], ["Ba", "2n", 0.236, 0.5, 0.0604], ["Ca", "2n", 0.2071, 0.5, 0.7295], ["Au", "1a", 0, 0, 0], ["Au", "1h", 0.5, 0.5, 0.5], ["Au", "2m", 0.0288, 0, 0.6746], ["Au", "2n", 0.481, 0.5, 0.8262]], "relaxed_in": "r²SCAN", "starting_structure": "a calculated one from the Alexandria database"}, "ground_state": {"method": "r²SCAN", "program": "dft", "energy_above_hull_meV_per_atom": 14, "magnetic_order": "none", "kind_of_order_is_decided_in_this_method": false}, "notes_on_the_results": {"notes": ["At Au2, a coarser mesh of k-points changes the gradient by 7%.", "By Löwdin's projections in the DFT code, Au1's d orbitals hold 9.70 electrons, and dxy + dx²−y² − (dxz + dyz)/2 − dz² is 0.00, with z along the axis of Vzz; Au3's d orbitals hold 9.69 electrons, and dxy + dx²−y² − (dxz + dyz)/2 − dz² is 0.00, with z along the axis of Vzz; Au4's d orbitals hold 9.70 electrons, and dxy + dx²−y² − (dxz + dyz)/2 − dz² is 0.00, with z along the axis of Vzz. These counts move charge from anions to cations, so they compare only between sites with like neighbours, and to about 0.03 electron. A positive imbalance makes Vzz more positive, but uneven p orbitals, which aren't counted, often outweigh it.", "The gradient at Au1, Au2, Au3 and Au4 is less sure than the known error says. Those of linear gold(I) were 11 to 38% too small, and those of square-planar gold(III) up to 1.9 mm/s off, most of all where the measured one is near zero.", "At Ba1, Ba2, Ba3, Ba4, Ba5 and Ca, a coarser mesh of k-points may change the gradient by up to a quarter, or by 0.04 × 10²¹ V/m² where it is small.", "Where the asymmetry is near 1, Vzz's sign and axis say little."]}, "run_times": {"this_property": ["r²SCAN single point with electric field gradients (18 atoms, 224 k-points): 48 s on 16 vCPUs (Intel Xeon).", "r²SCAN single point with electric field gradients on a coarser k-mesh as a check (18 atoms, 126 k-points): 3.7 min on 4 vCPUs (Intel Xeon).", "r²SCAN single point (18 atoms, 126 k-points): 75 s on 16 vCPUs (Intel Xeon).", "Together these used 48 vCPU-minutes."]}}